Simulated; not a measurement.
{"what": "the N 1s and Ga 2p XPS lines at a defect", "defect": "a dangling bond on N, backed by three Ga", "place": "1.2 Å into the GaN from interface 2, the N face, (000-1), of GaN under Al₂SiO₅", "stack": "Al₂SiO₅ on GaN(0001)", "series": ["XPS lines: the dangling bonds of one stack, in a stack of Al₂SiO₅ on GaN(0001)"], "model": "The clean cell has 275 atoms and is 11.5 × 11.5 Å in the plane. It repeats 13 Å of GaN and 11 Å of amorphous Al₂SiO₅, with no vacuum. The cell is a periodic stack of 13 Å of GaN(0001), at its own r²SCAN lattice in the plane, and 11 Å of amorphous Al₂SiO₅, of about 2.8 g/cm³. The channel's two faces have 14 Ga–O, 7 N–Al, 5 N–Si, 3 N–H and 1 Ga–H bonds. The film has just enough oxygen to close every shell. The learned potentials NEP89 and PET-MAD melted the film and cooled it over about 110 ps, with restraints that kept the faces' chosen bonds, the layers and a small dipole, and kept it from crystallising. It was chosen from several such quenches for a clean gap and a weak field in the channel, in r²SCAN. r²SCAN made and undid 12 defects in it, to let it settle, and relaxed its atoms and its period. A real interface has many local structures, and this is only one model.", "method": "XPS binding energies by ΔSCF in VASP 6.6.1, with plane waves to 420 eV and PAW potentials, in the screened hybrid HSE06, the meta-GGA r²SCAN and the GGA PBEsol, each self-consistent. A binding energy is the total energy with one core electron taken from one atom, less the ground state's, with the atoms held. The valence electrons relax about the hole. The hole is spherical and has no spin, and the other core electrons are frozen, so there are no multiplets, spin–orbit splittings, satellites or widths. The structures were relaxed beforehand in our DFT code's HSE06. The runs have the one k-point (¼, ¼, ¼). The electron leaves the cell, and the hole's periodic images are removed by this study's own solution of Komsa and Pasquarello's model, with the layers' calculated optical permittivities. That leaves a lone hole at its nearest interface, with the thick layer on each side going on for ever, and with any layer of under 8.5 Å between them as it is. No layer has free carriers. The defect has the lowest form that a search found near its site, from starts that were built by rule or proposed by learned potentials. It's named as it was built, and its bonds show what it became. Only a few of the added and near atoms have a hole. Most near ones were picked for a bond to an added atom or for the largest change of their potential in our DFT code, so they aren't typical. Each charge has the spin that a search for lower electronic states found in our DFT code, and keeps it with the hole. Of the charges that stayed at the defect, those given are up to three that HSE06 has lowest as the Fermi level crosses the gap of GaN, with the one at its top, and the neutral one of a bare O vacancy. None under −4 was tried, and those over +4 only for some impurities and added protons. The defect's own images are removed by that model too, with static permittivities, and its cell is lined up with the clean stack at the far atoms. The PAW files are Al_GW, Ga_d, H, N, O and Si_GW. VASP's warning from BRMIX comes once, as a charged cell's run starts from neutral atoms' densities, and is harmless there. Where mixing didn't settle, a run went on by direct minimisation, and any error from FEXCP is that first try's.", "known_errors": "Against measurements, this study's HSE06 values (r²SCAN's at metals) were off on average by 0.32 eV (28.4%) in 55 shifts of atoms at interfaces or defects (with the right sign in 50 of the 51 of 0.3 eV or more), 0.33 eV (12.1%) in 16 shifts between layers (with the right sign in 16 of the 16 of 0.3 eV or more) and 0.42 eV (42% of a typical shift of 1 eV) in 38 lines counted from another element's or from a metal's Fermi level. Our marks are 25% with nine right signs in ten for each of the first two groups, and 0.5 eV for the third. By those, the first misses. Without GeO₂'s values, whose miss led us to change Ge's PAW file, the first group was 0.29 eV (26.6%) off, and the first misses. 49 more measured values have no calculated one. A measured peak's assignment to a bonding is itself often inferred, and some were measured on another shell, as Ga's and Ge's 3d. Of the shifts in the first two groups, Ga's 6 were 0.39 eV (55%) off, too small. As a test of the frozen core, HSE06's shifts between gas molecules were set against all-electron ΔSCF in PySCF: N 1s was, on average over 5 shifts, 0.07 eV (2%) off; Ga 2p was, on average over 2 shifts, 0.08 eV (5%) too large. In r²SCAN, a cell of twice the area moved six shifts in three clean stacks by up to 0.04 eV (4% of a shift of 1 eV), and a 4 × 4 mesh of k-points by up to 0.01. A shift between two layers includes this model's interface dipole. Its error can only be judged from the band offsets, which have the functional's own error too. Over this study's defects the size checks average 0.02, 0.03 and 0.07 eV at charges 0, ±1 and ±2 (about 9, 3 and 6% of the initial-state changes), though far-reaching forms have none. At ±3 and ±4, where few have one, the correction for the defect's images averages 0.4 eV (25%). No higher charge has one, so those are the least sure. ", "notes": ["An unpaired electron splits the lines of the atoms that it lies on, and the values are of the mean.", "No value is given where it wasn't run, as r²SCAN's hole had drawn electrons into an empty level. That is so in HSE06 for N2 in charge 0.", "No value is given where the hole pulls an empty level under the filled ones, and draws electrons into it, which sudden photoemission need not do. That is so in r²SCAN and PBEsol for N2 in charge 0 and Ga17 in charge 0."], "conventions": "A shift is positive where the binding energy is higher, and counts from a layer's mean line in the clean stack: N 1s and Ga 2p from that of the GaN. A mean line is that of the layer's regular inner atoms, with their mean initial state and the mean screening of up to three of them. A shift's initial-state part is that of the core's Kohn–Sham level in the ground state, and its final-state part is the rest, which comes from how the hole is screened. Each binding energy is calculated as a difference from the same line in a gas, and put on an absolute scale by the measured N 1s at 405.56 eV in NH₃ (as given in Huang, J. Chem. Theory Comput., 20, 7990, 2024). A shift uses no measured value. The valence edge of GaN is its bulk's, at the layer's middle in the clean stack, in each functional's own bands, and a crystal's includes spin–orbit coupling. Its distance from this cell's last filled level is our DFT code's, with r²SCAN's for PBEsol. A measurement from the Fermi level is higher by that level's height over the edge. An IAO charge is an atom's charge in our DFT code's intrinsic atomic orbitals, in HSE06, without the hole. Atoms keep their numbers in the clean stack. A depth counts from the plane that divides two layers, which an interface's own atoms can lie on either side of. Interface 1 is the Ga face, (0001), of GaN under Al₂SiO₅. Interface 2 is the N face, (000-1), of GaN under Al₂SiO₅. Added atoms follow the last. A change is an atom's binding energy with the defect, less its own in the clean stack. Places in Å count from the defect's centre, with z across the layers. A size check is what a cell of twice the area, relaxed again, would add to a line's initial-state part, going by the potential at that atom in our DFT code's HSE06. The values don't include it.", "mean_lines_of_the_clean_stack": [{"line": "Ga 2p", "layer": "GaN", "inner_atoms": 45, "of_which_a_hole_counts_in_the_mean": 1, "shift_eV": "the zero", "Ga 2p binding energy from the valence edge of GaN, less that of gaseous GaCl₃ from the vacuum, eV": {"HSE06": -11.12, "r²SCAN": -10.54, "PBEsol": -10.21}, "standard_deviation_of_their_initial_state_shifts_in_PBEsol_eV": 0.05, "slope_of_the_layer's_initial_state_shifts_along_z_in_PBEsol_eV_per_nm": 0.02, "part of the line that is screening by the other layers, in the continuum model, eV": 0.04}, {"line": "N 1s", "layer": "GaN", "inner_atoms": 45, "of_which_a_hole_counts_in_the_mean": 1, "shift_eV": "the zero", "N 1s binding energy from the valence edge of GaN, eV": {"HSE06": 395.26, "r²SCAN": 395.72, "PBEsol": 396.19}, "standard_deviation_of_their_initial_state_shifts_in_PBEsol_eV": 0.06, "slope_of_the_layer's_initial_state_shifts_along_z_in_PBEsol_eV_per_nm": 0.02, "part of the line that is screening by the other layers, in the continuum model, eV": 0.04}], "the_same_atoms_in_the_clean_stack": [{"atom": "N2", "place": "1.0 Å into the GaN from interface 2", "bonds_angstrom": {"H166": 1.019, "Ga20": 1.941, "Ga23": 1.95, "Ga17": 1.961}, "iao_charge": -0.82, "N 1s shift, eV": {"HSE06": 0.92, "r²SCAN": 0.95, "PBEsol": 0.84}, "parts_of_PBEsol's_shift_eV": {"initial_state": 0.25, "final_state": 0.59}}, {"atom": "Ga17", "place": "1.7 Å into the GaN from interface 2", "bonds_angstrom": {"N3": 1.924, "N32": 1.924, "N1": 1.956, "N2": 1.961}, "iao_charge": 0.86, "Ga 2p shift, eV": {"HSE06": 0.21, "r²SCAN": 0.21, "PBEsol": 0.21}, "parts_of_PBEsol's_shift_eV": {"initial_state": 0.11, "final_state": 0.1}}], "with_the_defect": [{"charge": "0", "net_spin_moment_mu_B": 1, "hirshfeld_spins_in_dft's_HSE06": {"N2": 0.76}, "Fermi levels at which our DFT code's HSE06 has it lowest of the charges that stayed at the defect, in eV over the valence edge of GaN where that layer comes nearest, in a gap of 3.21 eV": [0.0, 1.37], "place": "1.2 Å into the GaN from interface 2", "atoms_with_a_hole": [{"atom": "N2", "which": "0.0 Å from the defect's centre", "place": "1.2 Å into the GaN from interface 2", "bonds_angstrom": {"Ga20": 1.922, "Ga23": 1.932, "Ga17": 1.94}, "bond_angles_degrees": [116, 116, 118], "iao_charge": -0.57, "size_check_eV": 0.0}, {"atom": "Ga17", "which": "1.9 Å from the defect's centre", "place": "1.7 Å into the GaN from interface 2", "bonds_angstrom": {"N3": 1.915, "N32": 1.928, "N2": 1.94, "N1": 1.947}, "iao_charge": 0.86, "Ga 2p shift, eV": {"HSE06": 0.15}, "change_eV": {"HSE06": -0.06}, "size_check_eV": 0.0}], "near_atoms_angstrom": {"N2": [0.0, 0.0, 0.0], "Ga20": [1.82, 0.57, 0.25], "Ga23": [-0.34, -1.87, 0.35], "Ga17": [-1.38, 1.28, 0.47], "N35": [1.81, 0.52, 2.25], "Ga47": [0.05, 0.0, 2.95], "N38": [-0.4, -1.79, 2.32], "N32": [-1.31, 1.27, 2.39], "N5": [-2.16, -2.26, -0.19], "N3": [-0.9, 3.04, -0.14], "N6": [3.08, -0.71, -0.54], "N1": [-3.13, 0.73, -0.18], "N7": [2.22, 2.33, -0.37], "N9": [0.97, -3.1, -0.3], "O257": [0.52, 2.29, -2.37], "O259": [-2.37, -0.75, -2.48], "Al229": [-1.05, 2.84, -1.99]}, "PBEsol's initial-state changes of the near atoms' lines, with no hole, eV": {"N2 1s": 0.29, "Ga20 2p": -0.06, "Ga23 2p": -0.05, "Ga17 2p": -0.07, "N35 1s": 0.05, "Ga47 2p": 0.0, "N38 1s": 0.06, "N32 1s": 0.02, "N5 1s": -0.02, "N3 1s": -0.03, "N6 1s": -0.02, "N1 1s": -0.02, "N7 1s": -0.02, "N9 1s": -0.02, "O257 1s": -0.08, "O259 1s": -0.1, "Al229 2p": -0.05}}, {"charge": "−1", "net_spin_moment_mu_B": 0, "Fermi levels at which our DFT code's HSE06 has it lowest of the charges that stayed at the defect, in eV over the valence edge of GaN where that layer comes nearest, in a gap of 3.21 eV": [1.38, 3.21], "place": "1.1 Å into the GaN from interface 2", "atoms_with_a_hole": [{"atom": "N2", "which": "0.0 Å from the defect's centre", "place": "1.1 Å into the GaN from interface 2", "bonds_angstrom": {"Ga20": 1.851, "Ga23": 1.861, "Ga17": 1.862}, "bond_angles_degrees": [112, 113, 114], "iao_charge": -0.92, "N 1s shift, eV": {"HSE06": -1.73, "r²SCAN": -1.65, "PBEsol": -1.59}, "parts_of_PBEsol's_shift_eV": {"initial_state": -1.69, "final_state": 0.1}, "change_eV": {"HSE06": -2.65, "r²SCAN": -2.6, "PBEsol": -2.43}, "parts_of_PBEsol's_change_eV": {"initial_state": -1.94, "final_state": -0.49}, "size_check_eV": -0.01}, {"atom": "Ga17", "which": "1.9 Å from the defect's centre", "place": "1.7 Å into the GaN from interface 2", "bonds_angstrom": {"N2": 1.862, "N3": 1.944, "N32": 1.962, "N1": 1.984}, "iao_charge": 0.84, "Ga 2p shift, eV": {"HSE06": -0.8, "r²SCAN": -0.77, "PBEsol": -0.72}, "parts_of_PBEsol's_shift_eV": {"initial_state": -0.78, "final_state": 0.06}, "change_eV": {"HSE06": -1.01, "r²SCAN": -0.98, "PBEsol": -0.93}, "parts_of_PBEsol's_change_eV": {"initial_state": -0.89, "final_state": -0.04}, "size_check_eV": -0.01}], "near_atoms_angstrom": {"N2": [0.0, 0.0, 0.0], "Ga20": [1.73, 0.54, 0.37], "Ga23": [-0.31, -1.77, 0.49], "Ga17": [-1.29, 1.2, 0.61], "Ga47": [0.07, -0.02, 3.07], "N35": [1.84, 0.51, 2.42], "N38": [-0.39, -1.81, 2.5], "N5": [-2.15, -2.27, -0.02], "N3": [-0.89, 3.02, 0.05], "N32": [-1.3, 1.26, 2.57], "N1": [-3.11, 0.72, 0.0], "N6": [3.09, -0.72, -0.38], "N7": [2.25, 2.32, -0.22], "N9": [0.98, -3.11, -0.11], "O257": [0.57, 2.5, -2.24], "O259": [-2.39, -0.78, -2.35], "Al229": [-1.03, 2.84, -1.79]}, "PBEsol's initial-state changes of the near atoms' lines, with no hole, eV": {"N2 1s": -1.94, "Ga20 2p": -0.82, "Ga23 2p": -0.82, "Ga17 2p": -0.89, "Ga47 2p": -0.47, "N35 1s": -0.56, "N38 1s": -0.55, "N5 1s": -0.44, "N3 1s": -0.48, "N32 1s": -0.56, "N1 1s": -0.45, "N6 1s": -0.4, "N7 1s": -0.37, "N9 1s": -0.4, "O257 1s": -0.53, "O259 1s": -0.49, "Al229 2p": -0.46}}], "agreement_of_the_functionals_on_the_changes": {"margin": 0.1, "all methods": {"on_each_atom's_sign": {"agree": 2, "disagree": 0}, "on_each_pair's_order": {"agree": 1, "disagree": 0}}, "r²SCAN against HSE06": {"on_each_atom's_sign": {"agree": 2, "disagree": 0}, "on_each_pair's_order": {"agree": 1, "disagree": 0}, "mean_difference": 0.04, "mean_absolute_difference_as_percent_of_the_mean_size": 2.2, "mean_absolute_difference_in_changes_between_atoms_as_percent_of_their_mean_size": 1.2}, "PBEsol against HSE06": {"on_each_atom's_sign": {"agree": 2, "disagree": 0}, "on_each_pair's_order": {"agree": 1, "disagree": 0}, "mean_difference": 0.15, "mean_absolute_difference_as_percent_of_the_mean_size": 8.2, "mean_absolute_difference_in_changes_between_atoms_as_percent_of_their_mean_size": 8.5}}, "median minutes for one hole on 32 CPUs, with each functional starting from the last one's orbitals": {"PBEsol": 8.6, "r²SCAN": 6.9, "HSE06": 54.0}, "run_times": ["single points of the ground state in VASP, in PBEsol, then r²SCAN, then HSE06, 3 runs (274 to 275 atoms): 3,941 to 7,503 s each on 32 vCPUs (AMD EPYC).", "single points with a core hole in VASP, in PBEsol, then r²SCAN, then HSE06, 7 runs (274 to 275 atoms): 2,920 to 8,289 s each on 32 vCPUs (AMD EPYC, Intel Xeon).", "single points with a core hole in VASP, in PBEsol, then r²SCAN (274 atoms): 3,769 s on 32 vCPUs (AMD EPYC)."]}